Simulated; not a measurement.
{"formula": "BaCa2RuO5", "space_group": "Immm", "property": "altermagnetism and spin splitting", "method": {"name": "r²SCAN", "program": "dft", "known_error": "Its classing of a given order agreed with a second analysis for all 137 antiferromagnets in our tests, so it is as sure as the calculated order and structure."}, "notes": ["These values belong to the calculated collinear order, which may well not be the real one, and another order would have others.", "In the calculated order, spins are parallel out to 3.87 Å, and opposed in all of the Ru–Ru pairs at 5.80 Å and in half at 6.57 Å. The real crystal's pattern can be another.", "The remaining notes are on the crystal's structure and ground state.", "Without a U, r²SCAN can turn an insulating oxide or halide with moments into a metal.", "r²SCAN can give a metal moments that are too large, or that the real one lacks, and can choose the wrong order."], "caution": "The crystal's structure or ground state is in some doubt; see the notes after the results.", "structure": {"cell": {"a": 3.872, "b": 5.803, "c": 11.128}, "sites": [["Ba", "2a", 0, 0, 0], ["Ca", "4j", 0.5, 0, 0.2878], ["Ru", "2c", 0.5, 0.5, 0], ["O", "2d", 0.5, 0, 0.5], ["O", "8l", 0, 0.2356, 0.3661]], "relaxed_in": "r²SCAN", "starting_structure": "a calculated one, made by putting other elements into a structure from the Materials Project or the Crystallography Open Database and relaxing it with the learned potential PET-OMat"}, "values": {"is_altermagnet": false, "largest_spin_moment_within_a_sphere_μB": 1.08}, "ground_state": {"method": "r²SCAN", "program": "dft", "energy_above_hull_meV_per_atom": 39, "magnetic_order": "antiferromagnetic"}, "notes_on_the_results": {"notes": ["It isn't an altermagnet, since a translation takes one spin's atoms to the other's, which makes the two spins' bands the same at every k-point. None of the orders that were searched is one.", "The remaining notes are on the crystal's structure and ground state.", "The ground state leaves out spin–orbit coupling, which is strong on Ru, and can change or remove the moments, and with them the order and any gap."]}}